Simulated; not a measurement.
{"formula": "Sc2Ni2Al", "space_group": "Immm", "property": "electric field gradients and quadrupole couplings", "method": {"name": "r²SCAN", "program": "our DFT code", "known_error": "In our tests on 74 crystals, 83 quadrupole couplings of various elements lay typically 10% from the measured ones, and within 25% four times in five, though small ones can be far off."}, "notes": ["The gradients are for atoms at rest. Vzz is the tensor's principal value of largest size. A coupling is the size of eQVzz/h, for the isotope's tabulated quadrupole moment Q (Stone, IAEA, INDC(NDS)-0833, 2021).", "The gradient at Ni is less sure than the known error says. In our repeats of gradients over 0.3 × 10²¹ V/m² that passed our other checks, our DFT code's and VASP's sizes differed by over a quarter at 17 of 48 sites of Ni and 12 of 44 of Ir, against 4% of all others."], "caution": "Some of these results are doubtful; see the notes after them.", "structure": {"cell": {"a": 4.1, "b": 5.144, "c": 7.582}, "sites": [["Sc", "4i", 0, 0, 0.2963], ["Ni", "4g", 0, 0.269, 0], ["Al", "2b", 0, 0.5, 0.5]], "relaxed_in": "r²SCAN", "starting_structure": "a calculated one from the Open Quantum Materials Database"}, "values": {"sites": {"Sc": {"Vzz_1e21_V_per_m2": 1.43, "asymmetry": 0.7, "isotope": "45Sc", "quadrupole_coupling_size_MHz": 7.6, "highest_NQR_line_MHz": 1.54}, "Ni": {"Vzz_1e21_V_per_m2": 5.2, "asymmetry": 0.18, "isotope": "61Ni", "quadrupole_coupling_size_MHz": 20.4, "highest_NQR_line_MHz": 10.2}, "Al": {"Vzz_1e21_V_per_m2": 3.25, "asymmetry": 0.48, "Vzz_axis": "along c", "isotope": "27Al", "quadrupole_coupling_size_MHz": 11.5, "highest_NQR_line_MHz": 3.31}}}, "ground_state": {"method": "r²SCAN", "program": "our DFT code", "energy_above_hull_meV_per_atom": 0, "magnetic_order": "none"}, "notes_on_the_results": {"notes": ["By Löwdin's projections, Al's p orbital along the axis of Vzz holds 0.92 electrons, and the two across it 0.99 each on average. These counts move charge from anions to cations, so they compare only between sites with like neighbours, and to about 0.03 electron. In our tests an imbalance of under 0.2 electron followed the gradient poorly.", "At Sc and Ni, a coarser mesh of k-points may change the gradient by up to a quarter, or by 0.04 × 10²¹ V/m² where it is small."]}, "run_times": {"this_property": ["Our DFT code, r²SCAN single point with electric field gradients, 2 runs (5 atoms): 9 s (3,072 k-points) and 15 s (5,120 k-points) on 16 vCPUs (AMD EPYC).", "Our DFT code, r²SCAN single point (5 atoms, 1,152 k-points): 24 s on 4 vCPUs (AMD EPYC).", "Together these used 8.0 vCPU-minutes."]}}